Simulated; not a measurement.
{"property": "core-level binding energies and their shifts (XPS)", "surface": "bare Mo(110)", "species": "SiPh(OMe)3 (trimethoxy(phenyl)silane), adsorbed whole. 6 of its C are each bonded to 1 Mo of the surface; 2 of its O are each bonded to 1 Mo of the surface.", "structure_from": "r²SCAN+rVV10 in our DFT code relaxed it, after a search with a learned potential. It's the lowest structure found in which the adsorbate stays whole, and its reactions, which may lead lower, weren't searched for. In that functional it lies at -4.68 eV from the clean slab and the free adsorbate.", "series": ["Core levels after adsorption of SiPh(OMe)3 on the close-packed faces of bare metals, changing the metal", "Core levels after adsorption of SiPh(OMe)3 on the metals, nitrides and oxides that meet in selective deposition, changing the surface"], "slab": "The slab was cut from the bulk crystal, with 4 atomic layers. The lowest 2 are held at the bulk's places. Its pattern was then repeated in a wider cell. Here its cell has 88 Mo, Si, 9 C, 14 H and 3 O in all, on 1.54 nm², which makes 0.65 of the added species per nm².", "definition": "A binding energy is the energy that takes one electron out of that atom's core shell, with the other electrons relaxed and the nuclei held, as in the main line of an X-ray photoelectron spectrum (XPS). It counts from the Fermi level. For a shift from a gas, the clean face's work function is added. A shift is this line less the other, so that a positive one is a higher binding energy. Its initial-state part is the change in the depth of the shell's Kohn–Sham level without a hole, and its final-state part is the rest, which is negative where the hole is better screened. Satellites, multiplets and vibrations are left out.", "method": "Plane-wave PAW DFT in VASP 6.6.1, in r²SCAN, RPBE and PBEsol, all on that one structure, with a cutoff of 450 eV, real-space projectors, Gaussian smearing of 0.15 eV, a shifted 3×3 mesh, and the Coulomb kernel cut off across the vacuum. The PAW files are Mo_sv, Si_GW, C, H and O. Each energy is the difference of two self-consistent total energies, with and without the hole (ΔSCF). The hole is spherical and has no spin, and the rest of the core is frozen. The runs have no spin. The electron goes to the Fermi level. Our own classical correction, for a charge and its mirror image with the calculated dipole, takes out the repulsion of the hole's periodic images. Charges are Bader's, from critic2, and count the hole's own. They're only a rough guide to a shift, since a hole makes its atom's basin swell, and the border between two atoms of one element moves easily. So a species' gain of Bader electrons overstates what the hole draws from the slab, most of all where its atom is bonded to the surface. A bond here is a distance within about 0.4 Å of the sum of two covalent radii.", "scale": "The calculation gives only differences, so each functional is made to match one measured line of each element, which no shift depends on: Si 2p3/2 at 107.1 eV in SiH4 gas (our estimate from the 107.3 eV that Ozaki et al., 2016 give for Si 2p, which we take for the doublet's centre); O 1s at 539.9 eV in H2O gas (as given by Ozaki et al., 2016); C 1s at 290.84 eV in CH4 gas (as given by Wang and Chong, 2025); Mo 3d5/2 at 227.9 eV from the Fermi level in molybdenum (as given by the X-Ray Data Booklet).", "known_errors": "Our lab check was on faces of metals, clean and with atoms or small molecules. r²SCAN missed 19 measured shifts of the substrate's own top atoms by 0.07 eV on average, or 20% of their mean size (RPBE by 0.06 eV and PBEsol by 0.06 eV), and by 0.1 at most, and had the right sign in 15 of the 15 of 0.2 eV or more. It missed 34 binding energies by 0.20 eV on average, or 0.05% (RPBE by 0.26 eV and PBEsol by 0.27 eV), and by 0.7 at most. In a change of those from one species or surface to another it missed by 0.29 eV, or 23% of the changes' mean size. That met our own marks. It had no case like this one, with such a species on this sort of substrate, so these values' errors may be larger. On the molecules by which we chose the PAW files, r²SCAN's shifts differed on average from those of all-electron PySCF, whose whole core relaxes, by 0.18 eV for Si (7%; 6 molecules; 0.11 eV in the final-state part alone), 0.03 eV for O (2%; 8 molecules; 0.05 eV in the final-state part alone), 0.05 eV for C (1%; 10 molecules; 0.03 eV in the final-state part alone) and 0.17 eV for Mo (3%; 4 molecules; 0.04 eV in the final-state part alone). In tests on Al, Cu or Ru, a line moved by 0.02 eV on average and 0.07 at most with the holes twice as far apart, at the same coverage (6 holes, in PBEsol); by 0.01 eV on average and 0.02 at most with a finer k-mesh (6 holes, in PBEsol); by 0.04 eV on average and 0.14 at most with a cutoff of 600 eV and exact projectors (6 holes, in r²SCAN). At the top of a tall species the holes' distance moved one by 0.11 eV. No thicker slab of a metal was tested. No shift of a surface species from a free molecule was checked against measurements, and such a one also has the error of the face's vacuum level. The lines are for this coverage, and include the field of the species in the other cells. In three PBEsol tests outside metals, a quarter of the coverage moved a line by 0.14 to 0.37 eV, or 14 to 27% of the species' change to the vacuum level. A line also depends on its structure: bonds 0.02 Å shorter moved one molecule's Hf 4f by 0.22 eV.", "substrate": {"about": "Its own lines are of a hole in a supercell of 64 atoms of the bulk crystal, at the slab's calculated lattice. The scales' crystals have lattices of their own, so even a pure metal's line can differ a little from the one that sets its scale.", "binding_energy_eV": {"Mo 3d5/2": {"r²SCAN": 227.9, "RPBE": 227.9, "PBEsol": 227.9}}, "clean_face's_work_function_eV": {"r²SCAN": 4.63, "RPBE": 4.45, "PBEsol": 4.74}, "work_function_with_the_species_in_r²SCAN_eV": 3.35}, "lines": [{"line": "Si 2p3/2", "atom": "Si1", "which_is": "Si in SiPh(OMe)3, bonded to 3 O and C", "atoms_like_it_with_itself": 1, "bond_lengths_ang": {"O": [1.64, 1.66, 1.67], "C": [1.8]}, "height_over_the_clean_face's_outermost_heavy_atom_ang": 2.9, "binding_energy_eV": {"r²SCAN": 102.51, "RPBE": 102.4, "PBEsol": 102.32}, "shifts": [{"from": "free SiPh(OMe)3's Si bonded to 3 O and C", "eV": {"r²SCAN": 0.03, "RPBE": -0.11, "PBEsol": 0.05}, "initial-state_part_in_r²SCAN_eV": 2.16, "final-state_part_in_r²SCAN_eV": -2.13}], "in_r²SCAN": {"bader_charge_without_and_with_the_hole_e": [3.07, 2.83], "species'_gain_of_bader_electrons_with_the_hole": 0.69, "correction_for_the_hole's_images_already_included_eV": -0.02}}, {"line": "O 1s", "atom": "O2", "which_is": "O in SiPh(OMe)3, bonded to C and Si, and to Mo of the surface", "atoms_like_it_with_itself": 2, "bond_lengths_ang": {"C": [1.45], "Si": [1.66], "surface Mo": [2.27]}, "height_over_the_clean_face's_outermost_heavy_atom_ang": 2.4, "binding_energy_eV": {"r²SCAN": 533.31, "RPBE": 533.22, "PBEsol": 533.34}, "shifts": [{"from": "free SiPh(OMe)3's O bonded to C and Si", "eV": {"r²SCAN": 0.16, "RPBE": 0.01, "PBEsol": 0.19}, "initial-state_part_in_r²SCAN_eV": 2.66, "final-state_part_in_r²SCAN_eV": -2.5}], "in_r²SCAN": {"bader_charge_without_and_with_the_hole_e": [-1.4, -0.84], "species'_gain_of_bader_electrons_with_the_hole": 0.49, "correction_for_the_hole's_images_already_included_eV": -0.02}}, {"line": "C 1s", "atom": "C3", "which_is": "C in SiPh(OMe)3, bonded to H and 2 C, and to Mo of the surface", "atoms_like_it_with_itself": 2, "bond_lengths_ang": {"H": [1.08], "C": [1.43, 1.45], "surface Mo": [2.2]}, "height_over_the_clean_face's_outermost_heavy_atom_ang": 2.3, "binding_energy_eV": {"r²SCAN": 283.97, "RPBE": 283.99, "PBEsol": 284.08}, "shifts": [{"from": "free SiPh(OMe)3's C bonded to H and 2 C (the mean of 2 such atoms, at 290.16 eV in r²SCAN)", "eV": {"r²SCAN": -1.56, "RPBE": -1.61, "PBEsol": -1.42}, "initial-state_part_in_r²SCAN_eV": 1.2, "final-state_part_in_r²SCAN_eV": -2.76}], "in_r²SCAN": {"bader_charge_without_and_with_the_hole_e": [-0.15, -1.27], "species'_gain_of_bader_electrons_with_the_hole": 0.86, "correction_for_the_hole's_images_already_included_eV": 0.0}}, {"line": "C 1s", "atom": "C4", "which_is": "C in SiPh(OMe)3, bonded to H and 2 C, and to Mo of the surface", "atoms_like_it_with_itself": 3, "bond_lengths_ang": {"H": [1.09], "C": [1.43, 1.47], "surface Mo": [2.49]}, "height_over_the_clean_face's_outermost_heavy_atom_ang": 2.2, "binding_energy_eV": {"r²SCAN": 284.68, "RPBE": 284.68, "PBEsol": 284.78}, "shifts": [{"from": "free SiPh(OMe)3's C bonded to H and 2 C (the mean of 3 such atoms, at 290.13 eV in r²SCAN, which lie from 290.06 to 290.19)", "eV": {"r²SCAN": -0.82, "RPBE": -0.89, "PBEsol": -0.69}, "initial-state_part_in_r²SCAN_eV": 1.93, "final-state_part_in_r²SCAN_eV": -2.75}], "in_r²SCAN": {"bader_charge_without_and_with_the_hole_e": [-0.26, -1.23], "species'_gain_of_bader_electrons_with_the_hole": 0.82, "range_of_the_like_atoms'_initial-state_shifts_from_this_one_eV": [-0.12, 0.01], "correction_for_the_hole's_images_already_included_eV": 0.0}}, {"line": "C 1s", "atom": "C5", "which_is": "C in SiPh(OMe)3, bonded to 2 C and Si, and to Mo of the surface", "atoms_like_it_with_itself": 1, "bond_lengths_ang": {"C": [1.47, 1.47], "Si": [1.8], "surface Mo": [2.17]}, "height_over_the_clean_face's_outermost_heavy_atom_ang": 2.3, "binding_energy_eV": {"r²SCAN": 283.98, "RPBE": 284.01, "PBEsol": 284.16}, "shifts": [{"from": "free SiPh(OMe)3's C bonded to 2 C and Si", "eV": {"r²SCAN": -0.99, "RPBE": -1.06, "PBEsol": -0.88}, "initial-state_part_in_r²SCAN_eV": 1.57, "final-state_part_in_r²SCAN_eV": -2.56}], "in_r²SCAN": {"bader_charge_without_and_with_the_hole_e": [-0.95, -1.59], "species'_gain_of_bader_electrons_with_the_hole": 0.83, "correction_for_the_hole's_images_already_included_eV": 0.0}}, {"line": "O 1s", "atom": "O6", "which_is": "O in SiPh(OMe)3, bonded to C and Si", "atoms_like_it_with_itself": 1, "bond_lengths_ang": {"C": [1.42], "Si": [1.64]}, "height_over_the_clean_face's_outermost_heavy_atom_ang": 4.5, "doubt": "With a hole in every cell the work function is under 2 eV, so the species probably draws too many electrons. In one such test, putting the holes twice as far apart cut those by 30%, and the line by 0.11 eV. The hole draws much of an electron from the slab, although it lies over 4 Å above the surface. That state may be weak in a spectrum, whose main line would then lie higher.", "binding_energy_eV": {"r²SCAN": 533.21, "RPBE": 533.11, "PBEsol": 533.19}, "shifts": [{"from": "free SiPh(OMe)3's O bonded to C and Si", "eV": {"r²SCAN": 0.02, "RPBE": -0.14, "PBEsol": 0.01}, "initial-state_part_in_r²SCAN_eV": 1.69, "final-state_part_in_r²SCAN_eV": -1.67}], "in_r²SCAN": {"bader_charge_without_and_with_the_hole_e": [-1.39, -0.81], "species'_gain_of_bader_electrons_with_the_hole": 0.64, "correction_for_the_hole's_images_already_included_eV": -0.1}}, {"line": "C 1s", "atom": "C7", "which_is": "C in SiPh(OMe)3, bonded to 3 H and O", "atoms_like_it_with_itself": 3, "bond_lengths_ang": {"H": [1.09, 1.09, 1.09], "O": [1.45]}, "height_over_the_clean_face's_outermost_heavy_atom_ang": 3.2, "binding_energy_eV": {"r²SCAN": 286.73, "RPBE": 286.62, "PBEsol": 286.55}, "shifts": [{"from": "free SiPh(OMe)3's C bonded to 3 H and O", "eV": {"r²SCAN": -0.77, "RPBE": -0.95, "PBEsol": -0.79}, "initial-state_part_in_r²SCAN_eV": 1.64, "final-state_part_in_r²SCAN_eV": -2.41}], "in_r²SCAN": {"bader_charge_without_and_with_the_hole_e": [0.39, -0.67], "species'_gain_of_bader_electrons_with_the_hole": 0.55, "range_of_the_like_atoms'_initial-state_shifts_from_this_one_eV": [-0.11, 0.01], "correction_for_the_hole's_images_already_included_eV": -0.02}}, {"line": "Mo 3d5/2", "atom": "Mo8", "which_is": "surface Mo bonded to 10 Mo, and to 2 C of the species", "atoms_like_it_with_itself": 2, "bond_lengths_ang": {"Mo": "2.73 to 3.15", "species C": [2.2, 2.49]}, "height_over_the_clean_face's_outermost_heavy_atom_ang": 0.1, "binding_energy_eV": {"r²SCAN": 227.75, "RPBE": 227.74, "PBEsol": 227.74}, "shifts": [{"from": "the substrate's own line", "eV": {"r²SCAN": -0.15, "RPBE": -0.16, "PBEsol": -0.16}, "initial-state_part_in_r²SCAN_eV": -0.06, "final-state_part_in_r²SCAN_eV": -0.09}], "in_r²SCAN": {"bader_charge_without_and_with_the_hole_e": [0.29, -0.17], "correction_for_the_hole's_images_already_included_eV": 0.0}}, {"line": "Mo 3d5/2", "atom": "Mo9", "which_is": "surface Mo bonded to 10 Mo, and to C of the species", "atoms_like_it_with_itself": 2, "bond_lengths_ang": {"Mo": "2.65 to 3.16", "species C": [2.5]}, "height_over_the_clean_face's_outermost_heavy_atom_ang": 0.0, "binding_energy_eV": {"r²SCAN": 227.69, "RPBE": 227.68, "PBEsol": 227.68}, "shifts": [{"from": "the substrate's own line", "eV": {"r²SCAN": -0.21, "RPBE": -0.22, "PBEsol": -0.21}, "initial-state_part_in_r²SCAN_eV": -0.1, "final-state_part_in_r²SCAN_eV": -0.11}], "in_r²SCAN": {"bader_charge_without_and_with_the_hole_e": [0.1, -0.35], "range_of_the_like_atoms'_initial-state_shifts_from_this_one_eV": [0.0, 0.19], "correction_for_the_hole's_images_already_included_eV": 0.0}}, {"line": "Mo 3d5/2", "atom": "Mo10", "which_is": "surface Mo bonded to 10 Mo, and to O of the species", "atoms_like_it_with_itself": 2, "bond_lengths_ang": {"Mo": "2.71 to 3.18", "species O": [2.27]}, "height_over_the_clean_face's_outermost_heavy_atom_ang": 0.1, "binding_energy_eV": {"r²SCAN": 227.83, "RPBE": 227.81, "PBEsol": 227.82}, "shifts": [{"from": "the substrate's own line", "eV": {"r²SCAN": -0.07, "RPBE": -0.09, "PBEsol": -0.07}, "initial-state_part_in_r²SCAN_eV": 0.08, "final-state_part_in_r²SCAN_eV": -0.15}], "in_r²SCAN": {"bader_charge_without_and_with_the_hole_e": [0.17, -0.26], "correction_for_the_hole's_images_already_included_eV": 0.0}}], "agreement_of_the_functionals": {"shifts_whose_sign_they_agree_on": 6, "shifts_whose_sign_they_disagree_on": 0, "other_shifts_within_0.1_eV_of_zero_in_one_or_more": 4, "their_mean_span": "0.13 eV, or 27% of the shifts' mean size"}, "clean_face's_top_atoms'_binding_energies_in_r²SCAN_eV": ["Mo bonded to 10 Mo, 0.0 Å deep: 227.71", "Mo bonded to 14 Mo, 2.1 Å deep: 228.03"], "structure": {"about": "In Å, with z along the outward normal. The atoms with lines are numbered, and the rest of the species and the slab's nearest atoms follow.", "cell_ang": [[12.963, 0.0, 0.0], [-6.1, 11.862, 0.0], [0.0, 0.0, 23.0]], "atoms": ["Si1 0.00 0.00 0.00", "O2 0.46 -1.51 -0.51", "C3 3.58 1.98 -0.61", "C4 2.59 0.94 -0.70", "C5 1.16 1.25 -0.59", "O6 -0.08 -0.16 1.63", "C7 -2.71 0.44 0.33", "Mo8 3.72 1.69 -2.79", "Mo9 4.15 4.42 -2.86", "Mo10 0.65 -1.60 -2.77", "C 0.77 2.66 -0.71", "C 1.75 3.70 -0.62", "C 3.14 3.34 -0.84", "H -0.25 2.91 -0.39", "H 1.49 4.64 -0.14", "H 3.87 4.12 -0.57", "H 4.53 1.78 -0.14", "H 2.90 -0.06 -0.38", "C 0.11 0.94 2.52", "H 0.91 1.59 2.18", "H -0.81 1.52 2.62", "H 0.37 0.53 3.50", "O -1.54 0.40 -0.51", "H -3.15 1.44 0.25", "H -2.43 0.21 1.36", "H -3.42 -0.30 -0.04", "C 0.58 -2.69 0.33", "H 1.55 -3.14 0.11", "H 0.51 -2.40 1.38", "H -0.22 -3.38 0.06", "Mo 1.03 1.12 -2.76", "Mo 1.44 3.84 -2.79", "Mo -1.65 0.57 -2.77", "Mo 5.24 3.29 -5.00", "Mo 2.96 5.45 -5.00", "Mo 4.48 7.06 -2.86", "Mo 6.78 4.91 -2.86", "Mo 0.29 -4.29 -2.89", "Mo -0.45 -0.46 -4.98", "Mo 11.71 3.29 -2.89", "Mo 2.57 2.75 -5.02", "Mo 1.82 -2.64 -5.01", "Mo 3.34 -1.04 -2.89", "Mo -2.03 -2.13 -2.91", "Mo 4.87 0.59 -5.03", "Mo 6.42 2.22 -2.88", "Mo 8.66 0.05 -2.89", "Mo 5.63 5.99 -5.03", "Mo -0.84 -3.16 -5.01", "Mo 2.21 0.05 -5.00", "Mo 2.97 -3.73 -2.86", "Mo 6.01 -0.48 -2.88", "Mo 1.82 6.56 -2.88", "Mo 9.06 2.77 -2.87"]}, "run_times": ["the ground state of a slab in VASP, in PBEsol and then RPBE and then r²SCAN (115 atoms): 8,966 s on 16 vCPUs (AMD EPYC).", "a core hole of a slab in VASP, in PBEsol and then RPBE and then r²SCAN, 10 runs (115 atoms): 4,897 to 10,405 s each on 16 vCPUs (AMD EPYC, Intel Xeon)."]}